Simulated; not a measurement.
{"formula": "Y2IrAs", "space_group": "Amm2", "property": "Mössbauer parameters", "of": {"nucleus": "193Ir"}, "method": {"name": "r²SCAN", "program": "dft", "known_error": "These runs use's own PAW data, which differ from the ground state's."}, "notes": ["Spin–orbit coupling is left out, which can move the gradients at and beside Ir. In our tests it moved some heavy elements' by next to nothing, and Bi's in Bi₂Se₃ by over half."], "structure": {"cell": {"a": 4.247, "b": 3.869, "c": 10.686}, "sites": [["Y", "2a", 0, 0, 0], ["Y", "2b", 0.5, 0, 0.2789], ["Ir", "2a", 0, 0, 0.7316], ["As", "2b", 0.5, 0, 0.5598]], "relaxed_in": "r²SCAN", "starting_structure": "a calculated one from the Alexandria database"}, "values": {"sites": {"Ir": {"isomer_shift_mm_per_s": 1.66, "quadrupole_splitting_mm_per_s": 3.78, "Vzz_1e21_V_per_m2": 24.3, "asymmetry": 0.21, "Vzz_axis": "along b"}}}, "ground_state": {"method": "r²SCAN", "program": "dft", "energy_above_hull_meV_per_atom": 115, "magnetic_order": "none"}, "notes_on_the_results": {"notes": ["The parameters are for atoms at rest. Velocities are for the γ ray of 73 keV. The splitting has the sign of eQVzz, for the ground level's tabulated quadrupole moment Q of +751 mb (Stone, IAEA, INDC(NDS)-0833, 2021).", "By Löwdin's projections in the DFT code, Ir's d orbitals hold 8.19 electrons, and dxy + dx²−y² − (dxz + dyz)/2 − dz² is −0.07, with z along the axis of Vzz. These counts move charge from anions to cations, so they compare only between sites with like neighbours, and to about 0.03 electron. A positive imbalance makes Vzz more positive, but uneven p orbitals, which aren't counted, often outweigh it.", "The isomer shift is against Ir metal, from the density at the nucleus by a straight line that is fitted to the measured shifts of 7 sites. So few sites make the known error itself unsure, and five of them are complex ions, which we calculated in salts of our own choice.", "The remaining notes are on the crystal's structure and ground state.", "Spin–orbit coupling takes the ground state's density of states at the Fermi level from 0.26 to 0.32 per eV per atom."]}, "run_times": {"this_property": ["r²SCAN single point with electric field gradients (4 atoms, 11,172 k-points): 3.0 min on 4 vCPUs (Intel Xeon).", "r²SCAN single point with electric field gradients on a coarser k-mesh as a check (4 atoms, 4,680 k-points): 1.8 min on 4 vCPUs (Intel Xeon).", "r²SCAN single point (4 atoms, 2,352 k-points): 71 s on 4 vCPUs (Intel Xeon).", "Together these used 24 vCPU-minutes."]}}